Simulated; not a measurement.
{"formula": "Ta2V4W5", "space_group": "P-1", "property": "orbital make-up of the electronic states", "method": {"name": "r²SCAN, with Löwdin's projections of the states", "program": "our DFT code", "known_error": "In our tests on 61 crystals, our DFT code and VASP agreed within 0.05 eV on a centre and 1 point on a share nine times in ten, but another choice of orbitals often changes a share by 10 to 60% of itself, and typically moves a centre by 0.1 eV, or by 0.3 for an early metal's d and 0.7 for a metal's p."}, "notes": ["Our DFT code projects the states on free atoms' orbitals, made orthogonal by Löwdin's method, and our own script averages over energy, so counts and shares are approximate.", "A shell's centre is the mean energy of the middle 80% of its filled states, over all its element's atoms, and its marks are the means around their 10% and 90% points. Its count includes its share of the bonds, so a formally empty shell has one too.", "Energies are from the Fermi level, and states are counted down to −17 eV. A shell may have gaps between its marks, so its centre is a mean and needn't be a level. Weight in a distant band can pull a mark far out, and the centre too.", "Densities of states are of both spins, and are converged to about 5%, except beside narrow peaks and in dips. Those at the Fermi level are averaged over about 0.1 eV, so beside a steep edge they take in its tail.", "The rest of the states lies in shells that aren't named, such as most elements' outer s, or in no orbital, as between the atoms. Most metals' empty p shells aren't projected on, so their neighbours' counts and shares take in part of that weight.", "These states are calculated without spin–orbit coupling, which would split Ta 5d and W 5d."], "structure": {"cell": {"a": 2.756, "b": 6.699, "c": 9.275, "alpha": 91.81, "beta": 95.61, "gamma": 97.9}, "sites": [["Ta", "2i", 0.0916, 0.806, 0.4547], ["V", "2i", 0.1856, 0.6349, 0.9112], ["V", "2i", 0.284, 0.4521, 0.3539], ["W", "1a", 0, 0, 0], ["W", "2i", 0.3711, 0.2826, 0.8237], ["W", "2i", 0.4559, 0.0961, 0.2673]], "relaxed_in": "r²SCAN", "starting_structure": "a calculated one from the Alexandria database"}, "values": {"filled_shells": {"Ta 5d": {"electrons_per_atom": 4.1, "centre_eV": -2.06, "lower_mark_eV": -4.2, "upper_mark_eV": -0.5}, "V 3d": {"electrons_per_atom": 3.9, "centre_eV": -1.43, "lower_mark_eV": -3.4, "upper_mark_eV": -0.3}, "W 5d": {"electrons_per_atom": 5.0, "centre_eV": -2.44, "lower_mark_eV": -4.5, "upper_mark_eV": -0.7}}, "states_at_the_fermi_level_per_eV_per_atom": 0.89, "mean_states_per_eV_per_atom_in_ranges_from_the_fermi_level": {"−1.5 to 0 eV": 1.3, "−0.3 to 0 eV": 0.99, "0 to 0.3 eV": 0.72, "0 to 1.5 eV": 0.54}, "shares_at_the_fermi_level_percent": {"V 3d": 51, "W 5d": 21, "Ta 5d": 14, "the rest": 14}, "states_at_the_fermi_level_per_eV_per_atom_of_its_element": {"Ta 5d": 0.7, "V 3d": 1.24, "W 5d": 0.42}}, "ground_state": {"method": "r²SCAN", "program": "our DFT code", "energy_above_hull_meV_per_atom": 93, "magnetic_order": "none"}, "notes_on_the_results": {"notes": ["Within 1.5 eV of the Fermi level the density of states, per eV and atom and averaged over about 0.1 eV, is highest (1.53) at −0.70 eV. It stays above half of that from −2.58 to +0.13 eV, which reaches beyond those 1.5 eV. Within 1.5 eV of the Fermi level it is lowest (0.40) at +0.95 eV."]}, "run_times": {"this_property": ["Our DFT code, r²SCAN single point with density of states (11 atoms, 312 k-points, 1,680-point k-mesh for the density of states): 77 s on 16 vCPUs (AMD EPYC)."]}}